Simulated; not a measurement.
{"formula": "Ca3Pt2Si4", "space_group": "C2/m", "property": "Bader charges", "method": {"name": "r²SCAN, with Bader's analysis of the density", "program": "our DFT code", "known_error": "In our tests on over 100 crystals, our DFT code's and VASP's mean charges of an element differed by 0.01 e in the median, and by about 0.3 e at most, in perchlorates, where our DFT code's match a calculation with all the electrons."}, "notes": ["Sites are numbered by element in the order of the structure's list, and are given only where an element's atoms differ by 0.05 e or more.", "A Bader charge is not an oxidation state: in a salt it's usually smaller, and in an alloy it also counts how the atoms share the space.", "Our own script averages the atoms' charges, and gives any maximum of the density on a bond between two like atoms of a non-metal or metalloid to those atoms.", "Electrons between the atoms, as in an electride, count as an atom's unless the density has a maximum there.", "The values leave out spin–orbit coupling."], "structure": {"cell": {"a": 10.955, "b": 4.059, "c": 8.647, "beta": 108.67}, "sites": [["Ca", "2a", 0, 0, 0], ["Ca", "4i", 0.3915, 0, 0.3138], ["Pt", "4i", 0.3292, 0, 0.6932], ["Si", "4i", 0.1416, 0, 0.4322], ["Si", "4i", 0.2786, 0, 0.9397]], "relaxed_in": "r²SCAN", "starting_structure": "a calculated one from the Alexandria database"}, "values": {"mean_charges_e": {"Ca": 1.39, "Pt": -2.11, "Si": 0.01}, "charges_of_unlike_sites_e": {"Si1": 0.45, "Si2": -0.43}, "mean_basin_volumes_Å3": {"Ca": 13.8, "Pt": 29.4, "Si": 20.5}}, "ground_state": {"method": "r²SCAN", "program": "our DFT code", "energy_above_hull_meV_per_atom": 85, "magnetic_order": "none"}, "notes_on_the_results": {"notes": ["The remaining notes are on the crystal's structure and ground state.", "Another structure of this formula, one from Alexandria in space group C2/m too but with its atoms arranged differently, lies 74 meV per atom below the crystal."]}, "run_times": {"this_property": ["Our DFT code, r²SCAN single point with Bader charges (9 atoms, 480 k-points): 13 s on 16 vCPUs (Intel Xeon)."]}}